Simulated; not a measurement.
{"material": "amorphous SiO₂/largely crystalline HfO₂ with an oxide layer of 50% Mg and 50% W, at 3.6×10¹⁴ cations/cm²", "family": "thinner and thicker dipole layers between amorphous silica and largely crystalline hafnia", "design": {"dopant": "Mg", "codopant": "W", "share": 50, "cations": 4}, "added_cations_1e14_per_cm2": {"Mg": 1.81, "W": 1.81}, "method": "Learned potentials made this structure. NEP89 quenched the two films, and PET-MAD relaxed them, and then, with every mass set to 25 u, melted the middle of the stack at 5000 K, held it at 3200 K for 4.5 ps, cooled it to 1400 K in 9 ps and then to 100 K, and relaxed it. r²SCAN at 500 eV (PAW, Γ point, dipole correction) then relaxed it for up to 12 steps, towards 0.12 eV/Å. Atoms tagged 0 stayed where the potentials put them, and those tagged 2 moved as one body. The undoped stacks' and crystalline oxides' values were calculated beforehand in the DFT code, with the same PAW files. A threshold shift is the vacuum step of a blank, which is the same stack with a layer of HfO₂, less this stack's. The blank's layer has as many cations as this one. What HSE06 adds to the blank is taken from a blank with eight. No cell was tested for whether bonds still join the silica to the hafnia.", "check_against_measurements": "At this dose the method failed its check. With La, Al and Y, mean shifts from the blank were 0.165 V off, where predicting no shift gives 0.166, though the three came out in the measured order. From the stack with no layer, which wasn't the check's zero, they were 0.05 V off. The measured values were interpolated or scaled from other doses, and the other elements and quantities are unchecked at this one. Measured with Mg alone, in other stacks: −0.2 V (Ritzenthaler et al., ICICDT 2015) and −0.5 V (Sato et al., VLSI Symposium 2008), both at unknown doses. No measured shift was compared for W.", "limits": "There is no silicon channel, gate metal or fixed charge, and the layer was put at the interface by hand. The potentials have no explicit long-range electrostatics. PET-MAD's energies favour large dipoles more than r²SCAN's do, so it probably exaggerates differences between layers. The slab's free faces can set its gap. The melt's height is fixed by an assumed volume for each oxide, which the added thickness mostly repeats.", "note": "This is one small glass. Its step scatters from glass to glass by 0.6 to 1.2 V, depending on the layer, so only the mean of many is a prediction. A state's shares are as the DFT code divides it among the atoms, and another division would give other shares.", "zero_of_the_shifts": "The blank only adds HfO₂ to HfO₂, which should shift nothing, yet its vacuum step lies 0.21 ± 0.05 V from that of the stack with no layer, for an unknown cause. So the zero of these shifts is unsure by about that much, and those from the blank were mostly more negative than the measured ones.", "threshold_shift_of_all_cells_V": {"mean": -0.209, "standard_error": 0.069, "cells": 128, "mean_from_the_stack_with_no_layer": 0.004}, "r2SCAN": {"vacuum_step_hafnia_less_silica_eV": -1.169, "slab_gap_eV": 3.086, "highest_filled_state_shares": {"Si": 0.0, "O": 0.94, "Hf": 0.06, "Mg": 0.0, "W": 0.0}, "lowest_empty_state_shares": {"Si": 0.0, "O": 0.39, "Hf": 0.04, "Mg": 0.01, "W": 0.55}, "threshold_shift_V": -0.409, "largest_force_left_eV_per_angstrom": 0.108, "dopants": {"Mg": {"effective_coordination_number": 4.75, "oxygen_bond_angstrom": 2.077, "share_of_its_oxygens_on_Si": 0.55, "share_of_its_oxygens_on_Hf": 0.82}, "W": {"effective_coordination_number": 3.99, "oxygen_bond_angstrom": 1.798, "share_of_its_oxygens_on_Si": 0.33, "share_of_its_oxygens_on_Hf": 0.56}}, "Si_O_Si_bridges": 40, "oxygens_on_one_Si": 16, "O_O_bonds": 0}, "structure_from_the_learned_potentials": {"cell_angstrom": [10.5, 10.5, 28.0], "elements": "Si O O O O Si O Si O O O O O O O O Si O O O O Si Si O Si Si Si Si O O O O O O O O O Si O O O Si Si O O O Si O Si Si Si Si O O Si O O O O O O O Si Si O O Si Si O Si O O O O O O O Hf O O O O O O Hf Hf Hf Hf Hf Hf Hf O O Hf Hf Hf Hf Hf Hf Hf Hf Hf Hf O O O O O Hf O O O Hf O O Hf O O O O O O O O O O O O O Hf O O Hf O O O O O Hf O O O O O O O Mg O O O O W W Mg O O", "tags": "000001100110010111111111100010001000000110111110011101001001010011111110221112121112121112222121111112212212211121221112221222122211222211122112111111111111", "positions_angstrom": [[9.438, 1.567, 7.448], [3.667, 6.087, 7.608], [10.252, 8.343, 5.828], [7.912, 2.169, 7.601], [0.241, 3.894, 8.729], [4.016, 10.125, 15.748], [5.834, 2.252, 11.859], [0.986, 3.529, 7.356], [6.335, 0.138, 7.363], [5.262, 5.133, 12.017], [6.363, 10.17, 11.077], [3.45, 8.221, 9.131], [4.907, 9.695, 5.471], [1.812, 2.271, 10.259], [9.073, 8.654, 8.327], [4.235, 3.519, 10.301], [1.851, 6.253, 11.799], [7.838, 9.167, 12.975], [1.758, 5.301, 13.166], [4.12, 8.743, 16.663], [10.132, 0.373, 13.669], [4.906, 6.57, 11.315], [5.595, 3.757, 11.206], [3.33, 6.779, 11.56], [10.342, 5.075, 9.787], [6.342, 1.71, 7.718], [2.511, 9.424, 8.541], [1.383, 8.343, 6.031], [2.775, 9.909, 14.714], [2.467, 2.821, 7.478], [5.47, 8.047, 7.411], [5.261, 2.635, 6.902], [7.126, 4.038, 10.714], [9.355, 0.16, 6.668], [1.267, 4.969, 6.682], [10.402, 2.577, 6.592], [9.43, 6.233, 9.068], [3.481, 10.419, 5.883], [10.253, 1.352, 8.842], [1.737, 10.239, 9.657], [5.235, 6.513, 9.711], [2.72, 5.62, 6.361], [9.135, 6.966, 18.117], [9.581, 4.492, 11.116], [6.08, 1.701, 9.324], [5.692, 7.776, 12.062], [3.275, 2.329, 10.918], [7.583, 8.795, 6.082], [6.082, 9.27, 6.547], [5.64, 1.048, 10.735], [6.933, 8.751, 11.65], [9.129, 7.783, 9.672], [2.229, 6.995, 5.597], [0.044, 0.702, 11.346], [9.071, 9.065, 6.738], [2.196, 9.582, 5.312], [3.158, 2.654, 12.506], [1.453, 8.596, 7.637], [3.56, 4.339, 5.695], [7.676, 7.924, 10.469], [3.37, 10.364, 7.523], [10.151, 8.394, 10.687], [4.518, 7.212, 8.42], [3.714, 2.834, 6.381], [0.464, 2.847, 13.06], [1.23, 5.657, 10.447], [10.054, 1.609, 12.622], [8.299, 3.821, 11.824], [5.699, 5.963, 18.724], [0.826, 1.012, 9.964], [4.015, 0.892, 10.692], [3.457, 1.497, 5.452], [0.343, 9.754, 20.661], [3.848, 1.98, 20.869], [5.385, 10.406, 14.898], [10.417, 8.522, 14.49], [7.042, 1.202, 17.822], [7.346, 0.508, 22.25], [5.608, 3.488, 19.005], [7.342, 9.754, 20.663], [0.265, 3.375, 17.113], [2.081, 5.827, 18.697], [2.08, 3.376, 19.059], [5.594, 6.915, 22.681], [7.257, 4.661, 18.621], [3.846, 0.506, 22.248], [7.301, 10.103, 14.906], [7.42, 9.984, 18.51], [2.206, 7.355, 17.378], [2.094, 8.345, 21.146], [9.095, 3.098, 21.165], [9.093, 4.472, 22.635], [2.096, 1.658, 22.685], [0.934, 10.376, 15.224], [5.595, 8.345, 21.145], [0.541, 10.028, 18.53], [8.929, 1.965, 17.307], [2.103, 3.342, 13.929], [5.723, 7.405, 17.277], [3.899, 4.703, 18.476], [2.092, 2.198, 17.306], [7.344, 5.764, 22.26], [3.844, 5.765, 22.259], [7.193, 9.064, 16.593], [9.094, 6.914, 22.681], [5.593, 9.719, 22.612], [0.242, 0.875, 16.856], [2.092, 4.472, 22.634], [5.596, 3.096, 21.166], [1.841, 1.872, 15.183], [3.968, 6.36, 17.161], [2.017, 0.754, 18.807], [0.344, 5.764, 22.258], [3.362, 3.667, 16.852], [3.842, 4.504, 20.68], [0.345, 0.508, 22.249], [9.229, 0.473, 18.714], [8.285, 1.138, 15.489], [3.67, 0.709, 16.911], [0.343, 4.506, 20.679], [5.594, 4.473, 22.634], [7.345, 4.506, 20.679], [2.137, 8.586, 19.014], [0.345, 1.983, 20.87], [9.097, 9.717, 22.614], [2.093, 6.914, 22.679], [7.724, 6.622, 17.408], [3.845, 7.228, 20.864], [0.344, 7.228, 20.862], [9.095, 8.343, 21.146], [9.106, 5.75, 19.199], [8.912, 3.271, 18.953], [2.096, 3.097, 21.165], [9.096, 1.657, 22.687], [7.344, 7.227, 20.863], [7.346, 1.982, 20.871], [7.626, 3.93, 16.521], [5.69, 8.781, 18.862], [0.381, 4.7, 18.6], [5.597, 1.657, 22.688], [2.096, 9.719, 22.614], [9.787, 5.753, 14.574], [1.075, 9.048, 16.786], [3.84, 9.753, 20.661], [0.05, 6.587, 17.398], [0.989, 7.456, 12.513], [9.999, 9.167, 12.416], [8.63, 2.261, 12.198], [6.27, 6.185, 15.323], [7.806, 4.46, 13.276], [9.136, 8.443, 18.834], [6.898, 4.579, 14.935], [0.589, 6.832, 14.284], [3.676, 10.048, 18.668], [1.91, 6.639, 15.442], [5.497, 3.65, 14.68]]}, "structure_after_r2SCAN": {"cell_angstrom": [10.5, 10.5, 28.0], "elements": "Si O O O O Si O Si O O O O O O O O Si O O O O Si Si O Si Si Si Si O O O O O O O O O Si O O O Si Si O O O Si O Si Si Si Si O O Si O O O O O O O Si Si O O Si Si O Si O O O O O O O Hf O O O O O O Hf Hf Hf Hf Hf Hf Hf O O Hf Hf Hf Hf Hf Hf Hf Hf Hf Hf O O O O O Hf O O O Hf O O Hf O O O O O O O O O O O O O Hf O O Hf O O O O O Hf O O O O O O O Mg O O O O W W Mg O O", "tags": "000001100110010111111111100010001000000110111110011101001001010011111110221112121112121112222121111112212212211121221112221222122211222211122112111111111111", "positions_angstrom": [[9.438, 1.567, 7.448], [3.667, 6.087, 7.608], [10.252, 8.343, 5.828], [7.912, 2.169, 7.601], [0.241, 3.894, 8.729], [4.136, 9.814, 15.47], [5.909, 2.246, 11.86], [0.986, 3.529, 7.356], [6.335, 0.138, 7.363], [5.451, 5.122, 11.977], [6.36, 10.154, 11.054], [3.45, 8.221, 9.131], [4.907, 9.695, 5.471], [1.896, 2.355, 10.175], [9.073, 8.654, 8.327], [4.295, 3.539, 10.332], [1.836, 6.133, 11.761], [7.879, 9.035, 12.863], [1.586, 5.116, 13.044], [4.263, 8.454, 16.428], [10.158, 0.127, 13.56], [4.922, 6.512, 11.306], [5.699, 3.733, 11.164], [3.349, 6.603, 11.632], [10.366, 5.084, 9.752], [6.342, 1.71, 7.718], [2.511, 9.424, 8.541], [1.383, 8.343, 6.031], [2.914, 9.526, 14.441], [2.467, 2.821, 7.478], [5.47, 8.047, 7.411], [5.261, 2.635, 6.902], [7.216, 3.916, 10.577], [9.355, 0.16, 6.668], [1.267, 4.969, 6.682], [10.402, 2.577, 6.592], [9.43, 6.233, 9.068], [3.481, 10.419, 5.883], [10.253, 1.352, 8.842], [1.765, 10.286, 9.626], [5.218, 6.486, 9.696], [2.72, 5.62, 6.361], [9.327, 6.698, 17.879], [9.673, 4.419, 11.068], [6.033, 1.668, 9.315], [5.652, 7.774, 12.01], [3.288, 2.402, 10.981], [7.583, 8.795, 6.082], [6.082, 9.27, 6.547], [5.63, 1.044, 10.754], [6.905, 8.708, 11.57], [9.117, 7.767, 9.648], [2.229, 6.995, 5.597], [0.272, 0.809, 11.376], [9.071, 9.065, 6.738], [2.196, 9.582, 5.312], [3.11, 2.792, 12.544], [1.453, 8.596, 7.637], [3.56, 4.339, 5.695], [7.642, 7.881, 10.394], [3.37, 10.364, 7.523], [10.142, 8.386, 10.648], [4.518, 7.212, 8.42], [3.714, 2.834, 6.381], [0.378, 2.736, 13.398], [1.271, 5.677, 10.336], [10.13, 1.524, 12.68], [8.396, 3.658, 11.675], [5.831, 5.689, 18.436], [0.897, 1.092, 9.937], [4.008, 0.938, 10.811], [3.457, 1.497, 5.452], [0.548, 9.47, 20.365], [4.053, 1.696, 20.573], [5.507, 10.14, 14.663], [10.388, 8.236, 14.439], [7.198, 0.942, 17.591], [7.552, 0.223, 21.953], [5.769, 3.229, 18.648], [7.547, 9.469, 20.366], [0.433, 3.101, 16.803], [2.296, 5.538, 18.389], [2.336, 3.088, 18.709], [5.799, 6.63, 22.384], [7.436, 4.439, 18.36], [4.051, 0.222, 21.952], [7.434, 9.97, 14.725], [7.596, 9.722, 18.246], [2.44, 7.086, 17.09], [2.3, 8.061, 20.849], [9.3, 2.814, 20.869], [9.298, 4.188, 22.338], [2.301, 1.373, 22.389], [1.091, 10.062, 14.97], [5.8, 8.06, 20.849], [0.704, 9.724, 18.262], [9.094, 1.72, 17.056], [2.156, 3.245, 14.156], [5.895, 7.132, 16.998], [4.059, 4.389, 18.09], [2.211, 1.836, 17.019], [7.549, 5.48, 21.963], [4.049, 5.48, 21.963], [7.393, 8.832, 16.336], [9.299, 6.629, 22.384], [5.798, 9.434, 22.316], [0.408, 0.585, 16.597], [2.298, 4.188, 22.338], [5.801, 2.812, 20.87], [2.027, 1.456, 14.914], [4.164, 6.03, 16.796], [2.175, 0.457, 18.56], [0.549, 5.479, 21.962], [3.225, 3.471, 16.274], [4.048, 4.22, 20.384], [0.551, 0.223, 21.952], [9.404, 0.205, 18.438], [8.375, 1.065, 15.243], [3.8, 0.416, 16.627], [0.549, 4.221, 20.382], [5.799, 4.188, 22.337], [7.55, 4.222, 20.383], [2.334, 8.29, 18.736], [0.55, 1.698, 20.573], [9.303, 9.433, 22.317], [2.298, 6.629, 22.382], [7.894, 6.385, 17.219], [4.05, 6.944, 20.567], [0.549, 6.943, 20.565], [9.3, 8.059, 20.849], [9.316, 5.488, 18.959], [9.131, 3.024, 18.686], [2.302, 2.812, 20.869], [9.301, 1.372, 22.391], [7.549, 6.943, 20.566], [7.552, 1.698, 20.574], [7.908, 3.736, 16.353], [5.874, 8.503, 18.592], [0.569, 4.43, 18.303], [5.803, 1.373, 22.391], [2.301, 9.435, 22.317], [9.683, 5.514, 14.546], [1.288, 8.764, 16.532], [4.045, 9.468, 20.364], [0.221, 6.312, 17.14], [0.929, 7.308, 12.471], [9.976, 8.934, 12.422], [8.726, 2.115, 12.079], [6.476, 6.009, 15.132], [7.914, 4.323, 13.096], [9.357, 8.178, 18.57], [7.153, 4.407, 14.788], [0.536, 6.531, 14.215], [3.852, 9.757, 18.395], [1.952, 6.261, 15.254], [5.775, 3.435, 14.63]]}, "run_times": ["melt and quench of 2 cells with the learned potential PET-MAD, 64 runs (156 atoms): 2,168 to 6,032 s each on 4 vCPUs (AMD EPYC, Intel Xeon).", "r²SCAN relaxation, 128 runs (156 atoms): 76 to 901 s each on 16 vCPUs (AMD EPYC, Intel Xeon).", "HSE06 single point, 4 runs (156 atoms): 387 to 695 s each on 16 vCPUs (AMD EPYC)."]}